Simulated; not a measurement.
{"material": "amorphous Hf₂Si₂O₅N₂", "defect": "interstitial Li", "method": "These results are calculated by density functional theory, in the hybrid HSE06 unless a key names another functional. The film is modelled by 6 periodic cells, with no surface, which were chosen from 12 for a low energy, a wide gap and few dangling bonds. First the learned potential PET-MAD-S 1.6 quenched them from the melt at about 70 K/ps, with springs to keep hot anions from pairing. r²SCAN then aged each by keeping whichever of over 100 local disturbances lowered it, and r²SCAN+rVV10 relaxed it to zero stress. Plain r²SCAN then relaxed its atoms once more. Each site is a random hollow of a cell. The film only relaxes about the defect, and isn't melted or annealed with it, so an impurity that was there during growth may be bonded otherwise. The search can move the defect by a bond or more, and to another place at each charge. Our plane-wave PAW DFT code relaxed each charge at fixed volume and spin, first in r²SCAN (500 eV) from distorted starts and from the neighbouring charges' structures, and then in HSE06 (450 eV) from the best of those, at Γ. Spin–orbit coupling and zero-point motion are left out. Charged cells have Kumagai and Oba's correction, and vertical levels that of Gake et al., both in our own code, with the film's dielectric constants from perturbation theory in r²SCAN, at Γ in one to three of its cells.", "known_error": "In our tests, mostly on vacancies, H and main-group guests in oxides and nitrides, a site's thermodynamic level in HSE06 moved by 0.05 eV in VASP at the same structures (root mean square), by 0.2 in a cell four times as large, and by 0.2 with 60% more starts, which moved a mean of six sites by 0.1. Most hardly moved, and a few by 1 eV or more. Those starts moved HSE06's vertical levels by 0.4 eV, and formation energies in both HSE06 and r²SCAN by 0.2, apart from two sites in Si₃N₄. Where we compared them, HSE06's gaps of such cells lay from about 1.5 eV under measured ones (SiO₂ and AlN) to about 1 over (Nb₂O₅), so whether a level near an edge is in a real film's gap isn't settled.", "check_against_measurements": "We found no measured level of an identified defect in an amorphous nitride. In HSE06, eleven vertical levels in amorphous oxides were 0.9 eV from measured absorption, photoemission and detrapping energies (root mean square), which misses our bar of 0.6, though an absorption also has the attraction that these leave out. The error in a change was 1.2 eV, against 2.1 for predicting none. HSE06's thermodynamic levels in two silicate glasses failed against redox potentials in melts: under 80% of pairs were in order, and changes were worse than predicting none. A melt compensates each charge and these cells don't, and the errors follow the defect's charge, by about 1 eV for each unit.", "definitions": "A level is the Fermi level at which two relaxed charges are equal in energy, whatever barrier lies between them. A vertical level keeps the atoms of its first charge, and has no attraction between electron and hole. Each method's edges are its own highest filled and lowest empty levels of the same cell with nothing added. They can be tail states, and they and the film's own traps can lie on the miscoordinated atoms that a fast quench leaves. U is the level at which a charge gains an electron less that at which it loses one. It is given only at sites where every carrier is on or beside the defect, and the spin on the Li changes in both steps with no bond between anions made or broken, so its mean needn't be the difference of the mean levels. A carrier counts as spread if under about half of it lies in a sphere of 15 atoms' volume. So small a cell can't hold a shallow, hydrogen-like state. A state with no unpaired electron is spin-restricted. Each method has its own state of each charge, which is the lowest that it found, except that one with a spread carrier has to be 0.7 eV lower to count, and one with a carrier trapped elsewhere 0.5 eV. Charges that weren't tried can be lower, as the film itself can trap further carriers. A bond is any contact within 0.45 Å of the covalent radii's sum that no third atom bridges at over 80°. Formation energies have the Fermi level at the method's own valence edge, and exchange atoms with bcc Li. They leave out what the glass itself gained, where undoing the defect shows a gain. If the Li held all the change, its formal valence would be the charge. An atom's spin or share is that in its Voronoi cell.", "charges_tried": ["+1", "0"], "site": "3 of 6", "place_angstrom": [4.98, 9.06, 1.32], "the_host_cells_atoms_by_number_of_bonds_in_r2scan": {"Hf": {"5": 3, "6": 10, "7": 6, "8": 1}, "N": {"3": 8, "4": 12}, "O": {"2": 19, "3": 29, "4": 2}, "Si": {"4": 20}}, "structure_before_relaxing_made_from_the_r2scan_host": {"lattice_angstrom": [[11.173, -0.176, -0.069], [-0.179, 10.905, -0.076], [-0.07, -0.076, 11.481]], "positions_angstrom": {"Hf1": [9.82, 8.28, 0.69], "Hf2": [6.39, 10.63, 3.7], "Hf3": [3.21, 0.43, 2.74], "Hf4": [1.34, 8.07, 3.59], "Hf5": [1.79, 8.19, 10.33], "Hf6": [5.56, 7.29, 6.98], "Hf7": [5.02, 3.92, 2.46], "Hf8": [0.6, 6.17, 7.95], "Hf9": [10.5, 5.46, 2.31], "Hf10": [8.42, 5.91, 7.16], "Hf11": [3.77, 10.14, 5.66], "Hf12": [1.84, 3.45, 2.27], "Hf13": [9.34, 8.34, 8.86], "Hf14": [0.58, 10.73, 4.97], "Hf15": [7.4, 6.37, 3.82], "Hf16": [4.96, 10.08, 8.61], "Hf17": [9.96, 3.58, 8.81], "Hf18": [3.8, 6.68, 1.12], "Hf19": [6.39, 7.44, 10.22], "Hf20": [0.14, 4.32, 5.33], "N21": [3.0, 10.17, 9.88], "N22": [1.26, 10.11, 2.89], "N23": [10.41, 0.23, 6.31], "N24": [4.33, 10.01, 3.67], "N25": [6.77, 5.69, 5.77], "N26": [5.77, 7.52, 0.62], "N27": [3.21, 7.57, 2.92], "N28": [-0.15, 3.75, 3.24], "N29": [8.05, 8.77, 10.76], "N30": [10.16, 4.67, 6.95], "N31": [0.41, 4.94, 9.56], "N32": [5.6, 9.84, 10.6], "N33": [5.9, 3.23, 7.0], "N34": [0.13, 6.4, 4.53], "N35": [2.65, 0.86, 4.87], "N36": [6.21, 8.26, 3.45], "N37": [6.58, 3.26, 1.05], "N38": [10.32, 7.41, 7.2], "N39": [2.17, 6.42, 11.23], "N40": [5.38, 3.5, 9.83], "O41": [4.33, 7.89, 5.35], "O42": [5.39, 3.59, 4.41], "O43": [4.85, 5.0, 0.46], "O44": [5.8, 5.7, 2.91], "O45": [6.05, 0.85, 8.27], "O46": [3.55, 0.02, 7.58], "O47": [10.53, 1.79, 8.65], "O48": [4.35, 5.33, 6.32], "O49": [3.27, 4.53, 8.61], "O50": [7.12, 5.39, 10.91], "O51": [9.33, 2.32, 4.76], "O52": [8.28, 7.71, 2.04], "O53": [7.72, 0.86, 0.13], "O54": [3.26, 2.95, 6.56], "O55": [5.73, 0.74, 5.55], "O56": [3.17, 4.92, 2.18], "O57": [9.19, 3.77, 10.67], "O58": [1.89, 7.54, 8.53], "O59": [3.61, 2.39, 2.49], "O60": [2.57, 3.73, 10.94], "O61": [8.31, -0.14, 4.65], "O62": [9.6, 10.22, 8.66], "O63": [3.36, 8.66, 0.29], "O64": [2.17, 3.65, 4.31], "O65": [8.97, 2.17, 2.0], "O66": [6.62, 1.28, 2.65], "O67": [8.96, 6.23, 9.4], "O68": [0.69, 4.64, 0.92], "O69": [8.75, 5.17, 3.04], "O70": [10.76, 0.79, 3.36], "O71": [9.62, 6.13, 0.47], "O72": [10.89, 8.16, 10.39], "O73": [1.35, 1.44, 1.63], "O74": [0.79, 2.49, 5.97], "O75": [1.96, 9.22, 5.37], "O76": [1.73, 5.15, 6.59], "O77": [4.94, 7.91, 8.85], "O78": [6.12, 5.7, 8.39], "O79": [7.99, 1.48, 6.75], "O80": [5.44, 9.36, 6.83], "O81": [8.77, 7.02, 5.28], "O82": [7.54, 7.78, 7.85], "O83": [10.33, 10.18, 1.06], "O84": [6.92, 9.84, 1.54], "O85": [10.72, 8.76, 4.64], "O86": [3.07, 1.92, 9.27], "O87": [7.95, 4.03, 8.35], "O88": [1.12, 0.15, 8.35], "O89": [0.06, 7.61, 2.02], "O90": [4.17, 0.23, 1.01], "Si91": [2.61, 0.43, 8.86], "Si92": [5.66, 4.38, 5.75], "Si93": [6.31, 4.06, 8.46], "Si94": [2.3, 2.42, 5.38], "Si95": [6.02, 4.16, 11.29], "Si96": [10.72, 0.36, 7.96], "Si97": [0.38, 0.22, 2.14], "Si98": [9.03, 0.92, 5.64], "Si99": [1.39, 4.95, 10.96], "Si100": [10.34, 7.39, 5.42], "Si101": [8.78, 5.3, 10.76], "Si102": [3.14, 4.48, 7.02], "Si103": [9.96, 2.28, 3.25], "Si104": [7.15, 10.2, -0.09], "Si105": [4.07, 10.05, -0.21], "Si106": [6.72, 8.21, 1.81], "Si107": [4.5, 8.25, 3.76], "Si108": [7.47, 1.9, 1.4], "Si109": [3.61, 3.38, 9.73], "Si110": [6.37, 1.56, 6.84], "Li111": [4.98, 9.06, 1.32]}}, "gap_in_hse06_ev": 4.3, "gap_in_r2scan_ev": 3.34, "levels": [{"charges": "+1/0", "above_valence_edge_in_hse06_ev": 3.44, "below_conduction_edge_in_hse06_ev": 0.86, "above_valence_edge_in_r2scan_ev": 2.84, "notes_on_hse06": ["Here a carrier lies mainly on the film's atoms beyond the defect's first neighbours at charge 0, in a trap that the film has anyway or that the defect made."]}], "states_in_hse06": [{"charge": "+1", "unpaired_electrons": 0, "lowest_of_the_charges_tried_at_fermi_levels": "below 3.44 eV", "formation_energy_in_r2scan_ev": -2.63, "correction_included_in_hse06_ev": 0.16, "bonds_of_the_added_Li": "O at 1.80, N at 1.94, O at 2.02, N at 2.05 Å", "unpaired_electrons_tried_in_either_method": [0], "starts": {"HSE06": 2, "r²SCAN": 9}, "largest_force_ev_per_angstrom": 0.024, "relaxed_positions_of_atoms_that_moved_over_0.15_angstrom": {"Hf3": [3.22, 0.61, 2.91], "Hf19": [6.53, 7.29, 10.15], "N32": [5.54, 10.1, 10.65], "O67": [8.8, 6.31, 9.49], "O90": [3.86, -0.02, 1.14], "Li111": [2.77, 9.21, 1.74]}}, {"charge": "0", "unpaired_electrons": 1, "carriers": "some trapped elsewhere in the film", "lowest_of_the_charges_tried_at_fermi_levels": "above 3.44 eV", "formation_energy_in_r2scan_ev": 0.21, "bonds_of_the_added_Li": "O at 1.85, N at 1.94, O at 1.94, N at 1.98 Å", "atoms_with_most_spin": [{"atom": "Hf9", "spin": 0.39, "from_the_added_atom_angstrom": 5.1, "bonds": "O at 2.03, O at 2.10, O at 2.10, N at 2.11, O at 2.13 Å"}, {"atom": "Hf4", "spin": 0.18, "from_the_added_atom_angstrom": 2.8, "bonds": "O at 2.08, N at 2.15, N at 2.16, O at 2.18, O at 2.33, N at 2.39 Å"}], "other_minima": [{"uncorrected_energy_over_this_in_hse06_ev": 0.09, "unpaired_electrons": 1}, {"uncorrected_energy_over_this_in_hse06_ev": 0.24, "unpaired_electrons": 1}, {"uncorrected_energy_over_this_in_hse06_ev": 0.54, "unpaired_electrons": 1}], "unpaired_electrons_tried_in_either_method": [1], "starts": {"HSE06": 4, "r²SCAN": 21}, "largest_force_ev_per_angstrom": 0.04, "relaxed_positions_of_atoms_that_moved_over_0.15_angstrom": {"Hf3": [3.21, 0.76, 2.95], "Hf4": [1.24, 7.85, 3.75], "Hf8": [0.59, 6.34, 7.64], "Hf9": [10.64, 5.32, 2.04], "Hf10": [8.34, 6.04, 7.26], "Hf11": [3.64, 10.04, 5.73], "Hf12": [2.0, 3.41, 1.85], "Hf13": [9.27, 8.51, 8.99], "Hf15": [7.61, 6.36, 3.88], "Hf20": [-0.22, 4.61, 5.16], "N23": [10.5, 0.39, 6.26], "N28": [0.09, 3.7, 3.03], "N30": [10.02, 4.79, 6.92], "N31": [0.45, 5.06, 9.33], "N32": [5.53, 10.02, 10.69], "N34": [0.26, 6.68, 5.27], "N35": [2.54, 0.72, 5.16], "N38": [10.2, 7.61, 7.37], "O44": [6.27, 5.51, 2.8], "O47": [10.69, 1.9, 8.57], "O51": [9.43, 2.4, 4.63], "O53": [7.81, 0.78, 0.23], "O54": [3.26, 3.0, 6.35], "O59": [3.85, 2.39, 1.79], "O62": [9.56, 10.37, 8.62], "O64": [2.56, 2.72, 3.74], "O67": [8.79, 6.36, 9.47], "O68": [0.7, 4.6, 0.65], "O69": [9.34, 5.27, 3.59], "O73": [1.44, 1.35, 1.55], "O74": [0.77, 2.9, 5.63], "O75": [1.86, 9.1, 5.42], "O79": [8.07, 1.63, 6.66], "O81": [8.67, 7.25, 5.45], "O82": [7.44, 7.88, 8.0], "O85": [10.57, 8.8, 4.57], "O89": [-0.05, 7.57, 2.14], "O90": [3.96, -0.11, 1.3], "Si98": [9.1, 1.04, 5.57], "Si99": [1.4, 4.99, 10.72], "Si100": [10.22, 7.63, 5.64], "Si103": [10.15, 2.28, 3.16], "Li111": [2.87, 9.23, 1.91]}}]}